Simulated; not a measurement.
{"formula": "CaTiSi2O7", "space_group": "C2", "property": "electric field gradients and quadrupole couplings", "method": {"name": "r²SCAN", "program": "dft", "known_error": "In our tests on 74 crystals, 83 quadrupole couplings of various elements lay typically 10% from the measured ones, and within 25% four times in five, though small ones can be far off."}, "notes": ["The gradients are for atoms at rest. Vzz is the tensor's principal value of largest size. A coupling is the size of eQVzz/h, for the isotope's tabulated quadrupole moment Q (Stone, IAEA, INDC(NDS)-0833, 2021). A site's number counts its element's sites in the structure's order.", "The remaining notes are on the crystal's structure and ground state.", "In a wide-gap oxide of Ti, V, Nb, Ta, Mo or W, the gap in r²SCAN is typically 0 to 15% below the measured edge of absorption, by our tests."], "caution": "Some of these results are doubtful; see the notes after them.", "structure": {"cell": {"a": 6.72, "b": 8.293, "c": 4.595, "beta": 100.71}, "sites": [["Ca", "2a", 0, 0, 0], ["Ti", "2a", 0, 0.602, 0], ["Si", "4c", 0.2143, 0.2764, 0.4229], ["O", "2b", 0, 0.2046, 0.5], ["O", "4c", 0.1246, 0.7859, 0.2725], ["O", "4c", 0.1714, 0.4449, 0.2384], ["O", "4c", 0.2207, 0.6378, 0.7932]], "relaxed_in": "r²SCAN", "starting_structure": "a calculated one from the Alexandria database"}, "values": {"sites": {"Ca": {"Vzz_1e21_V_per_m2": 6.22, "asymmetry": 0.57, "isotope": "43Ca", "quadrupole_coupling_size_MHz": 6.14, "highest_NQR_line_MHz": 1.27}, "Ti": {"Vzz_1e21_V_per_m2": -3.43, "asymmetry": 0.18, "Vzz_axis": "at 19° to its shortest bond (to O)", "isotope": "49Ti", "quadrupole_coupling_size_MHz": 20.5, "highest_NQR_line_MHz": 4.38}, "Si": {"Vzz_1e21_V_per_m2": -2.38, "asymmetry": 0.86}, "O1": {"Vzz_1e21_V_per_m2": 7.49, "asymmetry": 0.35, "isotope": "17O", "quadrupole_coupling_size_MHz": 4.64, "highest_NQR_line_MHz": 1.36}, "O2": {"Vzz_1e21_V_per_m2": 6.37, "asymmetry": 0.69, "isotope": "17O", "quadrupole_coupling_size_MHz": 3.94, "highest_NQR_line_MHz": 1.1}, "O3": {"Vzz_1e21_V_per_m2": 6.13, "asymmetry": 0.28, "isotope": "17O", "quadrupole_coupling_size_MHz": 3.8, "highest_NQR_line_MHz": 1.12}, "O4": {"Vzz_1e21_V_per_m2": 5.53, "asymmetry": 0.12, "isotope": "17O", "quadrupole_coupling_size_MHz": 3.42, "highest_NQR_line_MHz": 1.02}}}, "ground_state": {"method": "r²SCAN", "program": "dft", "energy_above_hull_meV_per_atom": 29, "magnetic_order": "none"}, "notes_on_the_results": {"notes": ["Where the asymmetry is near 1, Vzz's sign and axis say little."]}, "run_times": {"this_property": ["r²SCAN single point with electric field gradients (11 atoms, 324 k-points): 46 s on 4 vCPUs (AMD EPYC)."]}}